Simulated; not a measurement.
{"formula": "SiP2O7", "space_group": "P2_1/c", "property": "effective masses", "method": {"name": "r²SCAN without spin–orbit coupling or phonons, as the bare bands' conductivity masses, averaged over each edge's carriers at 300 K", "program": "The DFT code and BoltzTraP2 26.3.1", "known_error": "We have no test on bands as narrow as its holes', whose masses depend strongly on the functional, and whose real carriers often hop as small polarons, while in our tests the electrons' masses of 12 semiconductors were 8% off HSE06's."}, "notes": ["A carrier's mass is the harmonic mean over directions.", "The distance to the next band is the least at one k-point, among the states within 0.1 eV of the edge.", "Coordinates of k are in the reciprocal axes of the conventional cell.", "The remaining notes are on the crystal's structure and ground state.", "The gap in r²SCAN is typically 20 to 30% too narrow, by our tests."], "values": {"electron_mass_mₑ": 0.53, "electron_masses_by_direction_mₑ": {"along b": 0.49, "at 7° from c": 0.54, "at 7° from the normal to the bc plane": 0.56}, "electron_density_of_states_mass_mₑ": 0.52, "effective_density_of_conduction_states_at_300_K_per_cm3": 9.5e+18, "conduction_bottom_at": "Γ", "distance_to_the_next_conduction_band_eV": 0.56, "hole_mass_mₑ": 5.2, "hole_masses_by_direction_mₑ": {"along b": 2.8, "at 2° from the normal to the bc plane": 5.7, "at 2° from c": 31}, "hole_density_of_states_mass_mₑ": 8.1, "effective_density_of_valence_states_at_300_K_per_cm3": 5.8e+20, "valence_top_at": "zone-boundary point k = (0, 0.5, 0)", "distance_to_the_next_valence_band_eV": 0.0}, "structure": {"cell": {"a": 4.743, "b": 6.336, "c": 14.761, "beta": 90.08}, "sites": [["Si", "4e", 0.2501, 0.0827, 0.1352], ["P", "4e", 0.2544, 0.1912, 0.9274], ["P", "4e", 0.2616, 0.6057, 0.8316], ["O", "4e", 0.048, 0.7415, 0.3685], ["O", "4e", 0.0506, 0.634, 0.5913], ["O", "4e", 0.1631, 0.0071, 0.2472], ["O", "4e", 0.2879, 0.0634, 0.4107], ["O", "4e", 0.339, 0.1678, 0.0253], ["O", "4e", 0.4509, 0.2049, 0.6796], ["O", "4e", 0.4552, 0.0821, 0.863]], "relaxed_in": "r²SCAN", "starting_structure": "a measured one from the Crystallography Open Database"}, "ground_state": {"method": "r²SCAN", "program": "dft", "energy_above_hull_meV_per_atom": 0, "magnetic_order": "none"}, "notes_on_the_results": {"notes": ["Two bands meet at the valence top."]}, "run_times": {"this_property": ["r²SCAN single point with band energies, 6 runs (40 atoms, 24 k-points): from 14 s (bands at 38 k-points) to 62 s (bands at 245 k-points) on 16 vCPUs (AMD EPYC), summing to 3.6 min.", "BoltzTraP2, band interpolation and Boltzmann transport (40 atoms, 11 bands, 530 irreducible k-points): 15 s on 4 vCPUs (Intel Xeon).", "Together these used 59 vCPU-minutes."]}}